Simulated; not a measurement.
{"formula": "Ba4ScIr3O12", "space_group": "R-3m", "property": "electric field gradients and quadrupole couplings", "method": {"name": "r²SCAN", "program": "dft", "known_error": "These runs use the DFT code's usual PAW data, as the ground state did."}, "notes": ["The gradients are for atoms at rest. Vzz is the tensor's principal value of largest size. A coupling is the size of eQVzz/h, for the isotope's tabulated quadrupole moment Q (Stone, IAEA, INDC(NDS)-0833, 2021). A site's number counts its element's sites in the structure's order.", "Spin–orbit coupling is left out, which can move the gradients at and beside Ir. In our tests it moved some heavy elements' by next to nothing, and Bi's in Bi₂Se₃ by over half.", "The gradients are those of the magnetic state, whose order, uneven filling of the orbitals or slight distortion can give a site a gradient or an asymmetry that the structure's symmetry forbids. Where it makes a site's atoms differ, the largest is given. An NQR line leaves out the hyperfine field of that order, which would split it.", "The gradient at Ir depends on how its open d shell is filled, which spin–orbit coupling, left out here, can change. In our tests on four salts of Fe with nearly degenerate d orbitals, the splittings were mostly 1.6 to 3 times too large.", "The remaining notes are on the crystal's structure and ground state.", "Without a U, r²SCAN can turn an insulating oxide or halide with moments into a metal.", "The magnetic orders were compared without spin–orbit coupling, which is strong on Ir, and can change which is lowest.", "r²SCAN can give a metal moments that are too large, or that the real one lacks, and can choose the wrong order."], "caution": "Some of these results are doubtful; see the notes after them.", "structure": {"cell": {"a": 5.798, "c": 28.837}, "sites": [["Ba", "6c", 0, 0, 0.1265], ["Ba", "6c", 0, 0, 0.2889], ["Sc", "3a", 0, 0, 0], ["Ir", "3b", 0, 0, 0.5], ["Ir", "6c", 0, 0, 0.4122], ["O", "18h", 0.1579, 0.8421, 0.4566], ["O", "18h", 0.1621, 0.8379, 0.6256]], "relaxed_in": "r²SCAN", "starting_structure": "a guess, made by putting other elements into another crystal's structure, and relaxing or resizing it with learned potentials"}, "values": {"sites": {"Ba1": {"Vzz_1e21_V_per_m2": 4.93, "asymmetry": 0.0, "isotope": "137Ba", "quadrupole_coupling_size_MHz": 28.1, "highest_NQR_line_MHz": 14.1}, "Ba2": {"Vzz_1e21_V_per_m2": 2.5, "asymmetry": 0.0, "isotope": "137Ba", "quadrupole_coupling_size_MHz": 14.3, "highest_NQR_line_MHz": 7.15}, "Sc": {"Vzz_1e21_V_per_m2": 0.75, "asymmetry": 0.0, "isotope": "45Sc", "quadrupole_coupling_size_MHz": 4.01, "highest_NQR_line_MHz": 0.859}, "Ir1": {"Vzz_1e21_V_per_m2": 28.3, "asymmetry": 0.0, "Vzz_axis": "along c", "isotope": "191Ir", "quadrupole_coupling_size_MHz": 559, "highest_NQR_line_MHz": 279}, "Ir2": {"Vzz_1e21_V_per_m2": 11.1, "asymmetry": 0.0, "Vzz_axis": "along c", "isotope": "191Ir", "quadrupole_coupling_size_MHz": 220, "highest_NQR_line_MHz": 110}, "O1": {"Vzz_1e21_V_per_m2": -9.27, "asymmetry": 0.09, "isotope": "17O", "quadrupole_coupling_size_MHz": 5.74, "highest_NQR_line_MHz": 1.72}, "O2": {"Vzz_1e21_V_per_m2": 8.36, "asymmetry": 0.03, "isotope": "17O", "quadrupole_coupling_size_MHz": 5.17, "highest_NQR_line_MHz": 1.55}}}, "ground_state": {"method": "r²SCAN", "program": "dft", "energy_above_hull_meV_per_atom": 0, "magnetic_order": "antiferromagnetic"}, "notes_on_the_results": {"notes": ["By Löwdin's projections in the DFT code, Ir1's d orbitals hold 7.09 electrons, and dxy + dx²−y² − (dxz + dyz)/2 − dz² is +0.46, with z along the axis of Vzz; Ir2's d orbitals hold 6.95 electrons, and dxy + dx²−y² − (dxz + dyz)/2 − dz² is +0.15, with z along the axis of Vzz. These counts move charge from anions to cations, so they compare only between sites with like neighbours, and to about 0.03 electron. A positive imbalance makes Vzz more positive, but uneven p orbitals, which aren't counted, often outweigh it.", "The gradient at Ir1 and Ir2 is less sure than the known error says.", "At Ba1, Ba2, Sc, O1 and O2, a coarser mesh of k-points may change the gradient by up to a quarter, or by 0.04 × 10²¹ V/m² where it is small.", "The remaining notes are on the crystal's structure and ground state.", "The Ir ions lie on a symmetry axis and, by a rough count from the net moment, may have their d level partly filled. Uniform strains that split it led to no clearly lower state, but no run started from a Jahn–Teller distortion that alternates from ion to ion. So r²SCAN could have missed a gap that needs such a distortion, or an order of the orbitals or charges."]}, "run_times": {"this_property": ["r²SCAN single point with electric field gradients (40 atoms, 196 k-points, spin-polarised): 67 s on 16 vCPUs (Intel Xeon).", "r²SCAN single point with electric field gradients on a coarser k-mesh as a check (40 atoms, 98 k-points, spin-polarised): 4.7 min on 4 vCPUs (Intel Xeon).", "r²SCAN single point (40 atoms, 196 k-points, spin-polarised): 1.7 min on 16 vCPUs (AMD EPYC).", "Together these used 63 vCPU-minutes."]}}